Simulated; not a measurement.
{"material": "amorphous SiO₂/largely crystalline HfO₂ with an oxide layer of 50% Ba and 50% Mg, at 10.9×10¹⁴ cations/cm²", "family": "thinner and thicker dipole layers between amorphous silica and largely crystalline hafnia", "design": {"dopant": "Ba", "codopant": "Mg", "share": 50, "cations": 12}, "added_cations_1e14_per_cm2": {"Ba": 5.44, "Mg": 5.44}, "method": "Learned potentials made this structure. NEP89 quenched the two films, and PET-MAD relaxed them, and then, with every mass set to 25 u, melted the middle of the stack at 5000 K, held it at 3200 K for 4.5 ps, cooled it to 1400 K in 9 ps and then to 100 K, and relaxed it. r²SCAN at 500 eV (PAW, Γ point, dipole correction) then relaxed it for up to 12 steps, towards 0.12 eV/Å. Atoms tagged 0 stayed where the potentials put them, and those tagged 2 moved as one body. The undoped stacks' and crystalline oxides' values were calculated beforehand in the DFT code, with the same PAW files. A threshold shift is the vacuum step of a blank, which is the same stack with a layer of HfO₂, less this stack's. The blank's layer has as many cations as this one. What HSE06 adds to the blank is taken from a blank with eight. No cell was tested for whether bonds still join the silica to the hafnia.", "check_against_measurements": "At this dose the method failed its check. With La, Al and Y, mean shifts from the blank were 0.37 V off, where predicting no shift gives 0.29, though the three came out in the measured order. From the stack with no layer, which wasn't the check's zero, they were 0.20 V off. The measured values were interpolated or scaled from other doses, and the other elements and quantities are unchecked at this one. No measured shift was compared for Ba. Measured with Mg alone, in other stacks: −0.2 V (Ritzenthaler et al., ICICDT 2015) and −0.5 V (Sato et al., VLSI Symposium 2008), both at unknown doses.", "limits": "There is no silicon channel, gate metal or fixed charge, and the layer was put at the interface by hand. The potentials have no explicit long-range electrostatics. PET-MAD's energies favour large dipoles more than r²SCAN's do, so it probably exaggerates differences between layers. The slab's free faces can set its gap. The melt's height is fixed by an assumed volume for each oxide, which the added thickness mostly repeats.", "note": "This is one small glass. Its step scatters from glass to glass by 0.6 to 1.2 V, depending on the layer, so only the mean of many is a prediction. A state's shares are as the DFT code divides it among the atoms, and another division would give other shares.", "zero_of_the_shifts": "The blank only adds HfO₂ to HfO₂, which should shift nothing, yet its vacuum step lies 0.41 ± 0.05 V from that of the stack with no layer, for an unknown cause. So the zero of these shifts is unsure by about that much, and those from the blank were mostly more negative than the measured ones.", "threshold_shift_of_all_cells_V": {"mean": -1.386, "standard_error": 0.094, "cells": 127, "mean_from_the_stack_with_no_layer": -0.976}, "r2SCAN": {"vacuum_step_hafnia_less_silica_eV": -0.971, "slab_gap_eV": 3.868, "highest_filled_state_shares": {"Si": 0.05, "O": 0.93, "Hf": 0.0, "Ba": 0.02, "Mg": 0.0}, "lowest_empty_state_shares": {"Si": 0.01, "O": 0.53, "Hf": 0.25, "Ba": 0.17, "Mg": 0.04}, "threshold_shift_V": -0.941, "largest_force_left_eV_per_angstrom": 0.092, "dopants": {"Ba": {"effective_coordination_number": 5.34, "oxygen_bond_angstrom": 2.688, "share_of_its_oxygens_on_Si": 0.55, "share_of_its_oxygens_on_Hf": 0.55}, "Mg": {"effective_coordination_number": 4.18, "oxygen_bond_angstrom": 2.03, "share_of_its_oxygens_on_Si": 0.5, "share_of_its_oxygens_on_Hf": 0.59}}, "Si_O_Si_bridges": 41, "oxygens_on_one_Si": 14, "O_O_bonds": 0}, "structure_from_the_learned_potentials": {"cell_angstrom": [10.5, 10.5, 30.0], "elements": "Si O Si O O O O O O Si O O O O Si Si O Si O Si O O O O Si O Si Si O O Si O O Si Si Si O O O Si O Si O O O Si Si Si Si O O O O O O O O O O O Si Si O O Si O O Si O O O O O O O Hf Hf O O Hf O O O Hf O O Hf O Hf O O Hf O Hf O O Hf Hf O O Hf O O Hf O O O O Hf Hf Hf O O O O O Hf O Hf O O O O O O O O Hf Hf O O O Hf Hf Hf O O O O O O Hf Hf O Ba O O O Mg Ba Mg O Mg Ba O O Ba Ba O O Mg Ba O O Mg O O Mg", "tags": "000101000011010100011110011110011111011001010010000110010001110111100011112121111121212121212111112212112121222211122122222112111221221212221222111111111111111111111111", "positions_angstrom": [[9.522, 5.212, 6.487], [1.116, 10.161, 7.697], [8.882, 2.516, 6.48], [1.215, 0.094, 12.122], [2.77, 6.05, 5.654], [6.926, 0.529, 12.85], [8.828, 3.955, 5.703], [6.67, 3.954, 9.053], [2.35, 8.626, 5.772], [1.227, 9.735, 6.108], [6.04, 5.979, 14.305], [0.968, 7.334, 13.568], [7.623, 1.512, 6.213], [4.314, 8.188, 10.153], [9.323, 7.994, 6.427], [3.473, 4.472, 9.205], [2.025, 3.406, 5.392], [4.542, 7.228, 8.938], [2.175, 1.933, 7.443], [2.327, 1.115, 11.534], [8.55, 0.81, 10.695], [0.122, 1.274, 9.168], [2.752, 4.755, 12.833], [5.944, 7.46, 8.119], [6.15, 8.318, 6.739], [3.598, 1.162, 12.466], [10.097, 7.896, 14.205], [9.536, 7.899, 9.52], [2.591, 0.782, 9.91], [8.635, 5.38, 7.854], [1.447, 2.0, 5.985], [8.481, 5.945, 12.101], [6.357, 2.269, 10.984], [7.964, 7.52, 11.991], [9.683, 5.46, 11.122], [1.784, 4.189, 11.725], [1.71, 0.561, 5.265], [4.267, 3.111, 9.63], [6.452, 7.725, 12.459], [3.375, 7.465, 6.223], [9.518, 6.581, 5.644], [7.583, 1.514, 11.819], [7.717, 8.217, 6.319], [4.486, 5.678, 9.445], [3.365, 7.484, 7.848], [2.111, 4.739, 6.368], [5.311, 5.484, 15.712], [8.258, 4.146, 8.83], [6.875, 0.624, 7.379], [3.033, 4.495, 7.664], [9.944, 7.774, 7.933], [8.117, 7.822, 10.367], [0.293, 4.785, 12.058], [5.924, 9.937, 6.831], [8.842, 2.826, 8.078], [10.034, 9.397, 9.833], [4.935, 7.755, 5.768], [0.576, 4.932, 6.867], [10.242, 9.147, 5.738], [10.381, 6.714, 10.301], [9.312, 0.299, 9.374], [5.814, 2.657, 9.508], [5.98, 1.523, 8.371], [4.015, 7.67, 13.702], [5.611, 7.53, 13.859], [9.089, 4.322, 10.175], [6.224, 8.595, 14.962], [1.67, 0.915, 8.595], [10.326, 1.927, 6.108], [8.086, 10.448, 8.224], [2.182, 4.597, 10.191], [6.212, 4.237, 16.304], [4.951, 0.958, 20.999], [3.091, 6.629, 18.865], [1.426, 4.622, 24.731], [1.472, 0.102, 19.168], [8.431, 6.067, 23.201], [1.126, 9.932, 17.33], [8.35, 1.016, 21.003], [9.981, 7.512, 20.634], [8.192, 3.51, 20.346], [1.406, 1.428, 20.946], [6.674, 2.231, 22.725], [9.949, 2.49, 20.529], [1.419, 2.178, 24.668], [5.063, 6.266, 21.078], [3.174, 3.474, 24.307], [8.827, 8.942, 17.669], [6.676, 3.481, 24.311], [0.002, 6.773, 18.638], [4.929, 9.873, 24.727], [3.359, 2.402, 20.626], [10.172, 7.474, 22.71], [4.671, 10.178, 19.319], [7.378, 0.154, 16.184], [8.31, 8.748, 20.751], [6.674, 8.698, 17.133], [6.615, 2.085, 16.644], [6.679, 10.201, 22.914], [8.431, 9.879, 24.725], [8.694, 10.128, 19.364], [3.179, 4.945, 22.915], [1.291, 6.39, 21.047], [6.646, 7.479, 20.612], [10.175, 10.2, 22.904], [5.053, 3.488, 20.864], [3.173, 2.224, 22.719], [6.911, 7.208, 18.636], [4.929, 0.816, 23.205], [10.178, 8.728, 24.293], [1.426, 0.812, 23.192], [10.167, 2.228, 22.714], [2.768, 3.936, 19.558], [5.314, 6.783, 16.697], [8.444, 6.24, 21.0], [8.427, 2.186, 24.677], [4.929, 6.064, 23.204], [6.218, 2.32, 18.589], [3.18, 8.726, 24.297], [6.689, 7.479, 22.719], [3.182, 7.472, 22.715], [3.18, 10.197, 22.907], [4.923, 4.625, 24.735], [3.25, 1.21, 18.955], [5.277, 1.564, 15.267], [1.428, 7.431, 24.663], [10.029, 1.19, 18.982], [1.54, 5.466, 19.331], [0.185, 8.156, 16.924], [8.438, 7.435, 24.676], [6.678, 4.952, 22.922], [10.278, 9.278, 15.104], [8.426, 0.82, 23.199], [1.428, 6.059, 23.197], [6.619, 2.335, 20.588], [4.921, 2.182, 24.681], [1.94, 7.453, 16.233], [4.934, 7.432, 24.674], [8.428, 4.629, 24.732], [10.177, 4.946, 22.911], [0.096, 9.292, 19.929], [6.684, 8.729, 24.303], [10.174, 3.475, 24.303], [1.429, 9.873, 24.718], [4.831, 3.201, 13.353], [2.836, 9.269, 19.723], [8.481, 2.595, 16.302], [0.11, 1.62, 14.531], [9.31, 0.73, 15.707], [5.001, 4.936, 18.796], [6.281, 0.009, 14.52], [8.608, 2.532, 12.548], [2.6, 6.411, 14.465], [2.303, 8.159, 11.427], [3.798, 5.058, 15.42], [5.164, 8.787, 20.613], [9.285, 4.098, 14.442], [2.163, 0.076, 14.846], [1.478, 2.565, 11.689], [0.105, 4.01, 19.431], [3.494, 7.626, 20.694], [8.511, 4.97, 18.257], [9.639, 6.899, 15.463], [6.739, 10.106, 18.803], [3.576, 7.643, 17.26], [9.004, 8.255, 13.007], [4.733, 9.253, 17.481], [10.333, 1.478, 12.623]]}, "structure_after_r2SCAN": {"cell_angstrom": [10.5, 10.5, 30.0], "elements": "Si O Si O O O O O O Si O O O O Si Si O Si O Si O O O O Si O Si Si O O Si O O Si Si Si O O O Si O Si O O O Si Si Si Si O O O O O O O O O O O Si Si O O Si O O Si O O O O O O O Hf Hf O O Hf O O O Hf O O Hf O Hf O O Hf O Hf O O Hf Hf O O Hf O O Hf O O O O Hf Hf Hf O O O O O Hf O Hf O O O O O O O O Hf Hf O O O Hf Hf Hf O O O O O O Hf Hf O Ba O O O Mg Ba Mg O Mg Ba O O Ba Ba O O Mg Ba O O Mg O O Mg", "tags": "000101000011010100011110011110011111011001010010000110010001110111100011112121111121212121212111112212112121222211122122222112111221221212221222111111111111111111111111", "positions_angstrom": [[9.522, 5.212, 6.487], [1.116, 10.161, 7.697], [8.882, 2.516, 6.48], [1.2, 0.113, 12.095], [2.77, 6.05, 5.654], [6.967, 0.442, 12.767], [8.828, 3.955, 5.703], [6.67, 3.954, 9.053], [2.35, 8.626, 5.772], [1.227, 9.735, 6.108], [5.973, 5.937, 14.165], [0.92, 7.304, 13.41], [7.623, 1.512, 6.213], [4.318, 8.185, 10.151], [9.323, 7.994, 6.427], [3.473, 4.476, 9.2], [2.025, 3.406, 5.392], [4.542, 7.228, 8.938], [2.175, 1.933, 7.443], [2.321, 1.125, 11.515], [8.566, 0.857, 10.658], [0.128, 1.277, 9.154], [2.736, 4.767, 12.79], [5.944, 7.46, 8.119], [6.15, 8.318, 6.739], [3.59, 1.168, 12.445], [10.078, 7.908, 14.064], [9.531, 7.905, 9.509], [2.595, 0.771, 9.899], [8.635, 5.38, 7.854], [1.447, 2.0, 5.985], [8.457, 5.952, 12.062], [6.345, 2.258, 10.977], [7.927, 7.521, 11.912], [9.673, 5.466, 11.107], [1.768, 4.197, 11.687], [1.71, 0.561, 5.265], [4.264, 3.116, 9.634], [6.406, 7.695, 12.342], [3.375, 7.465, 6.223], [9.518, 6.581, 5.644], [7.583, 1.503, 11.793], [7.717, 8.217, 6.319], [4.493, 5.677, 9.437], [3.365, 7.484, 7.848], [2.111, 4.739, 6.368], [5.268, 5.451, 15.584], [8.258, 4.146, 8.83], [6.875, 0.624, 7.379], [3.033, 4.495, 7.664], [9.944, 7.774, 7.933], [8.09, 7.809, 10.29], [0.275, 4.77, 12.031], [5.924, 9.937, 6.831], [8.842, 2.826, 8.078], [10.027, 9.399, 9.835], [4.935, 7.755, 5.768], [0.576, 4.932, 6.867], [10.242, 9.147, 5.738], [10.371, 6.716, 10.287], [9.316, 0.303, 9.358], [5.812, 2.658, 9.504], [5.98, 1.523, 8.371], [3.98, 7.671, 13.601], [5.57, 7.501, 13.74], [9.091, 4.316, 10.168], [6.224, 8.545, 14.832], [1.67, 0.915, 8.595], [10.326, 1.927, 6.108], [8.086, 10.448, 8.224], [2.167, 4.608, 10.157], [6.169, 4.197, 16.158], [4.927, 0.877, 20.822], [3.09, 6.559, 18.692], [1.414, 4.538, 24.539], [1.458, 0.03, 19.007], [8.42, 5.983, 23.009], [1.113, 9.907, 17.157], [8.34, 0.941, 20.823], [9.962, 7.416, 20.452], [8.159, 3.41, 20.09], [1.385, 1.349, 20.764], [6.662, 2.148, 22.533], [9.929, 2.415, 20.332], [1.408, 2.095, 24.477], [5.067, 6.196, 20.888], [3.163, 3.391, 24.116], [8.808, 8.893, 17.49], [6.664, 3.398, 24.12], [-0.018, 6.696, 18.449], [4.917, 9.789, 24.536], [3.345, 2.332, 20.447], [10.161, 7.39, 22.518], [4.659, 10.122, 19.131], [7.357, 0.14, 16.063], [8.316, 8.673, 20.593], [6.662, 8.628, 16.982], [6.576, 2.053, 16.49], [6.667, 10.118, 22.723], [8.42, 9.795, 24.534], [8.683, 10.051, 19.202], [3.167, 4.862, 22.724], [1.276, 6.297, 20.859], [6.633, 7.438, 20.428], [10.164, 10.117, 22.712], [5.046, 3.404, 20.691], [3.162, 2.14, 22.528], [6.924, 7.119, 18.462], [4.918, 0.732, 23.014], [10.167, 8.644, 24.102], [1.415, 0.729, 23.001], [10.156, 2.144, 22.522], [2.75, 3.878, 19.41], [5.3, 6.748, 16.558], [8.429, 6.158, 20.808], [8.416, 2.102, 24.485], [4.918, 5.98, 23.012], [6.12, 2.16, 18.421], [3.169, 8.643, 24.106], [6.678, 7.396, 22.527], [3.171, 7.389, 22.523], [3.169, 10.114, 22.715], [4.911, 4.541, 24.544], [3.223, 1.146, 18.775], [5.232, 1.535, 15.116], [1.417, 7.347, 24.472], [10.012, 1.115, 18.798], [1.531, 5.407, 19.134], [0.168, 8.127, 16.773], [8.427, 7.352, 24.484], [6.666, 4.868, 22.73], [10.297, 9.278, 14.958], [8.415, 0.736, 23.007], [1.416, 5.975, 23.005], [6.597, 2.244, 20.411], [4.91, 2.098, 24.49], [1.91, 7.387, 16.088], [4.922, 7.348, 24.482], [8.416, 4.546, 24.541], [10.166, 4.862, 22.72], [0.086, 9.191, 19.72], [6.672, 8.645, 24.112], [10.163, 3.392, 24.112], [1.418, 9.789, 24.527], [4.839, 3.238, 13.244], [2.83, 9.187, 19.512], [8.452, 2.595, 16.22], [0.123, 1.657, 14.492], [9.313, 0.735, 15.644], [4.988, 4.871, 18.645], [6.244, -0.03, 14.412], [8.58, 2.526, 12.549], [2.565, 6.389, 14.327], [2.261, 8.233, 11.355], [3.747, 5.03, 15.332], [5.136, 8.72, 20.427], [9.375, 4.091, 14.404], [2.22, 0.162, 14.804], [1.482, 2.576, 11.648], [0.103, 3.935, 19.256], [3.495, 7.552, 20.506], [8.513, 4.908, 18.064], [9.61, 6.906, 15.312], [6.728, 9.98, 18.671], [3.55, 7.609, 17.108], [8.967, 8.292, 12.893], [4.718, 9.22, 17.286], [10.313, 1.462, 12.598]]}, "run_times": ["melt and quench of 2 cells with the learned potential PET-MAD, 64 runs (168 atoms): 2,081 to 5,093 s each on 4 vCPUs (AMD EPYC, Intel Xeon).", "r²SCAN relaxation, 127 runs (168 atoms): 87 to 958 s each on 16 vCPUs (AMD EPYC, Intel Xeon).", "HSE06 single point, 4 runs (168 atoms): 447 to 773 s each on 16 vCPUs (AMD EPYC, Intel Xeon)."]}